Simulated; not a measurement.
{"formula": "Rh3In2S2", "space_group": "R-3m", "property": "vacancy", "of": {"defect": "In vacancy", "site": ["In", "3b", 0, 0, 0.5], "charge": 0}, "method": {"name": "r²SCAN supercell, relaxed in a fixed cell", "program": "dft", "known_error": "In 25 pure metals the vacancy's energy was 0.3 eV from the measured one on average and up to 1.1 eV off; no alloy or metallic compound was checked, and of magnetic compounds only two oxides, whose O vacancies were 0.3 and 0.9 eV too high."}, "notes": ["It is in a supercell of 56 atoms that repeats every 11.2 Å.", "In the compound the chemical potential of In is at most its element's, and wherever it is lower, the vacancy costs less by as much.", "An element's sites are numbered in the order in which the structure lists them."], "structure": {"cell": {"a": 5.632, "c": 13.608}, "sites": [["Rh", "9d", 0.5, 0, 0.5], ["In", "3a", 0, 0, 0], ["In", "3b", 0, 0, 0.5], ["S", "6c", 0, 0, 0.2851]], "relaxed_in": "r²SCAN", "starting_structure": "a calculated one from the Materials Project"}, "values": {"formation_energy_with_its_atom_put_in_its_element_eV": 2.74, "the_same_with_no_atom_moved_eV": 2.93, "element_as": "tetragonal In (space group I4/mmm)", "change_of_net_moment_muB": 0.0}, "ground_state": {"method": "r²SCAN", "program": "dft", "energy_above_hull_meV_per_atom": 0, "magnetic_order": "none"}, "notes_on_the_results": {"notes": ["Of the sites that DFT relaxed, the cheapest is In2.", "Relaxing moves the nearest atoms: 6 Rh by 0.08 Å outwards; 2 S by 0.02 Å inwards.", "A learned potential (PET-OMat) gave DFT its first guesses, and found no other low minimum by pushing the atoms around this vacancy. Also relaxed: In1, 0.24 eV higher (its largest move is Rh's 0.12 Å). That comparison is only on the relaxation's coarser k-points."]}, "run_times": {"this_property": ["The learned potential PET-OMat, relaxations of a supercell with a vacancy (55 atoms, 2 defect positions): 31 s on 16 vCPUs (Intel Xeon).", "r²SCAN relaxation in a fixed cell, 3 runs (16 k-points, 4 steps): from 17 s (56 atoms) to 19 s (55 atoms) on 16 vCPUs (AMD EPYC), summing to 54 s.", "r²SCAN single point, 7 runs (55 atoms): from 14 s (16 k-points) to 50 s (175 k-points) on 16 vCPUs (AMD EPYC), summing to 3.1 min.", "r²SCAN single point, 2 runs (7 atoms): 5 s (128 k-points) and 18 s (1,400 k-points) on 4 vCPUs (AMD EPYC).", "Together these used 74 vCPU-minutes.", "Its runs, timed or not, include those on the perfect crystal, but not any shared ones behind its element's energy."]}}